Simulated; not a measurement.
{"film": "amorphous In–Ga–Zn oxide (In:Ga:Zn = 4:2:3)", "defect": "an oxygen vacancy", "method": "Plane-wave PAW DFT in VASP 6.6.1, with the potentials In_d, Ga_d_GW, Zn, O and H, at 450 eV, in a periodic amorphous cell of about 72 metal atoms, made self-consistent at the one k-point (¼, ¼, ¼). Each run begins with a rough one in PBEsol, which in a charged cell gives a BRMIX warning, as it starts from neutral atoms. Every run is a single point at a structure that r²SCAN relaxed in our DFT code, in a cell that a learned potential had quenched. A defect's structure is a minimum from a search about one site. It needn't be the lowest there, nor its charge the stable one. The cell has one defect for about 100 O, and a uniform background cancels any charge. Its O are matched to the perfect film's by the least movement, which also names any vacant site, and a distance from the defect is from the nearest of that site and its H. The O K edge is the absorption of X-rays by one O's 1s electron, in the dipole approximation, as the mean of three polarisations. The cell is made self-consistent, without spin, with a whole 1s electron or half of one taken from that O and from the cell, in the meta-GGA r²SCAN or LAK. With that density held, the empty levels are found at four special k-points. A line's energy is its level, plus the cost in total energy of the whole hole in the same functional, plus one constant for each method, which puts crystalline ZnO's highest peak at 537.6 eV, the median of seven published spectra, which span 1.1 eV. Lines are Gaussians, 1 eV wide at half height, and there are no vibrations or excitations of a second electron. Everything is for 528 to 548 eV. The edge is where the cross-section first reaches 0.25 Mb, the mean energy is weighted by it, and a peak is a maximum that stands out by 3% of the highest. An initial-state shift is the depth of r²SCAN's 1s level with no hole, less the mean in the perfect cell. For that, the levels of the half of the atoms that lie furthest from the defect are aligned with the perfect cell's. The O is the hydroxyl's, or at a vacancy the one within 4 Å whose level the vacancy changes most, up or down. It's compared with the O at the same site of the perfect film. A film's spectrum would be the mean over all its O. In, Ga and Zn count as bonded to O within 2.65, 2.35 and 2.5 Å, and to H within 2.45, 2.2 and 2.25, and H to O within 1.3.", "film's_making": "The film is modelled by 6 cubic, periodic and stoichiometric cells of 168 atoms, with no surface and no hydrogen of their own. A learned potential cooled each from a melt, at 10 K/ps from 1,900 to 700 K, at no pressure. 2 more of this film's cells were dropped for beginning to crystallise. r²SCAN relaxed the cells to zero pressure, though a cube keeps a shear stress of about 1 GPa, and aged them: it put a vacancy (neutral, and +2) or a proton at each O, or a hydride beside each metal atom, relaxed, undid that and relaxed again, and kept any form that was over 0.04 eV lower with no O–O or metal–metal bond. A wider search can still find lower ones. A sputtered or ALD film isn't made so, and its structure may differ.", "known_errors": "At three sites in r²SCAN with a whole hole, a 3×3×3 mesh in place of the four k-points changed the cross-section by 1% on average, and moved the edge and peaks by at most 0.1 eV, though a faint peak can come or go. No larger cell was tried, and no second code has repeated a spectrum.", "lab_check": "Six measured peaks of crystalline β-Ga₂O₃, In₂O₃ and Mg(OH)₂ were compared with our nearest ones. On the scale that we had fixed beforehand, from the highest peaks of ZnO and MgO, r²SCAN's with a whole hole were 1.0 eV off on average, or 30% of the peaks' spacing, which misses our bar of 15%. That matched different peaks of MgO, so after seeing the spectra we set the scale here on ZnO alone. On it the miss is 0.5 eV (15%) with a whole hole in either functional, which is no fresh test. Half a hole does as well on the oxides, but gives no separate first peak in the hydroxide. The heights weren't checked, and we found no measured spectrum of a film like these or of a defect.", "series": "O K edges: oxygen vacancies in amorphous In–Ga–Zn oxide (In:Ga:Zn = 4:2:3)", "cell": {"name": "cell 6, site 97", "atoms_with_no_defect": "In32 Ga16 Zn24 O96", "side_Å": 13.03, "film's_density_g/cm³": 6.04}, "charge": "0", "metals_about_the_vacant_site_in_the_perfect_film": "InGaZn", "atoms_within_4_Å_of_the_defect_or_described_below,_by_their_numbers_in_this_cell,_xyz_in_Å": "the vacant site: 0.00 0.00 0.00; In 20: 0.31 -0.44 -1.25; Zn 50: 1.28 1.19 0.63; Zn 52: -1.45 2.31 0.03; O 119: -0.06 2.31 1.58; O 107: 0.03 -2.70 -0.93; O 78: -1.47 -0.83 2.40; O 117: -0.29 2.65 -1.53; Ga 35: -2.84 -0.49 1.20; O 148: 2.68 -0.48 -1.57; O 149: -2.83 -1.34 -0.38; O 155: 2.05 -2.07 1.24; O 154: -2.20 0.70 -2.25; O 132: -2.61 1.37 1.36; In 29: -1.14 1.21 3.01; O 123: -0.05 -1.05 -3.28; Ga 33: 0.82 -3.30 0.65; O 94: 3.03 0.95 1.46; O 89: 2.26 2.62 -0.64; In 21: 3.67 -1.34 0.21; In 6: -2.10 -3.28 -0.68", "about_this_form": ["In r²SCAN this form's highest filled level lies 0.3 to 0.7 eV under the conduction edge. "], "O": "atom 117", "is": "the most changed O within 4 Å", "neighbours_(and_how_many_O_each_metal_has)": "Ga at 1.87 Å (5 O), Zn at 1.97 Å (4 O), In at 2.11 Å (6 O)", "from_the_defect_Å": 3.07, "in_the_perfect_film": "Ga at 1.97 Å (5 O), Zn at 2.06 Å (5 O), In at 2.17 Å (6 O), In at 2.20 Å (5 O)", "moved_from_there_Å": 0.21, "initial-state_shift_in_r²SCAN_eV": -0.77, "of_which_the_change_from_the_perfect_film_eV": -0.69, "absorption_in_the_perfect_film": {"cross-section_in_Mb_at_every_0.5_eV_from_528_eV": {"r²SCAN, whole hole": "0.00 0.00 0.00 0.00 0.01 0.03 0.07 0.16 0.30 0.49 0.73 0.93 1.05 1.03 0.79 0.58 0.50 0.46 0.49 0.60 0.74 0.74 0.68 0.67 0.71 0.77 0.78 0.71 0.64 0.59 0.55 0.50 0.46 0.41 0.35 0.31 0.31 0.30 0.31 0.32 0.32", "r²SCAN, half a hole": "0.00 0.00 0.00 0.01 0.02 0.06 0.13 0.22 0.33 0.49 0.72 0.95 1.06 1.03 0.87 0.73 0.60 0.55 0.59 0.70 0.80 0.77 0.73 0.77 0.85 0.90 0.89 0.88 0.86 0.82 0.75 0.67 0.58 0.47 0.42 0.38 0.36 0.36 0.38 0.38 0.37", "LAK, whole hole": "0.00 0.00 0.00 0.00 0.01 0.03 0.08 0.17 0.30 0.48 0.72 0.93 1.04 0.99 0.73 0.55 0.48 0.43 0.46 0.57 0.71 0.70 0.64 0.63 0.66 0.72 0.74 0.69 0.63 0.59 0.55 0.50 0.45 0.40 0.35 0.32 0.30 0.29 0.30 0.31 0.31"}, "peaks_in_eV_(and_Mb)": {"r²SCAN, whole hole": "534.2 (1.07), 538.2 (0.76), 540.8 (0.78)", "r²SCAN, half a hole": "534.1 (1.07), 538.1 (0.80), 540.6 (0.90)", "LAK, whole hole": "534.1 (1.05), 538.2 (0.72), 540.8 (0.75)"}, "edge_eV": {"r²SCAN, whole hole": 531.84, "r²SCAN, half a hole": 531.66, "LAK, whole hole": 531.84}, "mean_energy_eV": {"r²SCAN, whole hole": 538.8, "r²SCAN, half a hole": 539.03, "LAK, whole hole": 538.8}}, "absorption_with_the_defect": {"cross-section_in_Mb_at_every_0.5_eV_from_528_eV": {"r²SCAN, whole hole": "0.00 0.00 0.00 0.01 0.03 0.07 0.14 0.23 0.33 0.52 0.87 1.19 1.06 0.68 0.48 0.42 0.40 0.43 0.48 0.49 0.51 0.57 0.64 0.66 0.69 0.77 0.80 0.75 0.67 0.67 0.75 0.67 0.52 0.42 0.38 0.36 0.32 0.32 0.33 0.33 0.33", "r²SCAN, half a hole": "0.00 0.00 0.02 0.04 0.07 0.12 0.18 0.24 0.34 0.52 0.91 1.25 1.13 0.81 0.60 0.51 0.49 0.51 0.52 0.52 0.54 0.60 0.65 0.67 0.72 0.85 0.96 0.92 0.85 0.95 0.98 0.82 0.62 0.53 0.47 0.40 0.38 0.40 0.40 0.40 0.40", "LAK, whole hole": "0.00 0.00 0.00 0.01 0.04 0.08 0.15 0.23 0.34 0.55 0.91 1.16 0.96 0.62 0.46 0.40 0.38 0.42 0.46 0.46 0.49 0.55 0.61 0.63 0.65 0.71 0.76 0.74 0.67 0.68 0.76 0.66 0.51 0.42 0.38 0.36 0.31 0.31 0.33 0.32 0.33"}, "peaks_in_eV_(and_Mb)": {"r²SCAN, whole hole": "533.6 (1.21), 540.9 (0.80), 543.0 (0.75)", "r²SCAN, half a hole": "533.6 (1.26), 541.1 (0.97), 542.8 (1.00)", "LAK, whole hole": "533.5 (1.16), 541.1 (0.76), 543.0 (0.76)"}, "edge_eV": {"r²SCAN, whole hole": 531.62, "r²SCAN, half a hole": 531.55, "LAK, whole hole": 531.6}, "mean_energy_eV": {"r²SCAN, whole hole": 538.97, "r²SCAN, half a hole": 539.15, "LAK, whole hole": 538.97}}, "change_from_the_perfect_film_eV": {"edge": {"r²SCAN, whole hole": -0.22, "r²SCAN, half a hole": -0.11, "LAK, whole hole": -0.24}, "mean energy": {"r²SCAN, whole hole": 0.17, "r²SCAN, half a hole": 0.12, "LAK, whole hole": 0.17}}, "run_times": ["r²SCAN ground state, with core levels and field gradients, in VASP, 2 runs (167 to 168 atoms): 496 to 711 s each on 16 vCPUs (AMD EPYC).", "r²SCAN single point with a core hole, and its absorption at that density, in VASP, 2 runs (167 to 168 atoms): 2,431 to 3,473 s each on 16 vCPUs (AMD EPYC, Intel Xeon).", "r²SCAN single point with half a core hole, and its absorption at that density, in VASP, 2 runs (167 to 168 atoms): 1,781 to 3,054 s each on 16 vCPUs (AMD EPYC, Intel Xeon).", "LAK single point with a core hole, and its absorption at that density, in VASP, 2 runs (167 to 168 atoms): 2,811 to 4,506 s each on 16 vCPUs (AMD EPYC).", "LAK ground state, with core levels and field gradients, in VASP, 2 runs (167 to 168 atoms): 709 to 1,006 s each on 16 vCPUs (AMD EPYC, Intel Xeon)."]}